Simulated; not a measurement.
{"formula": "Pd6CuSb2", "space_group": "C2/m", "property": "relaxed structure and formation energy", "method": {"name": "r²SCAN", "program": "dft", "known_error": "On compounds other than oxides and halides in our tests, it missed measured formation enthalpies by 0.06 eV per atom and volumes by 1.6% on average. Its competing phases and elements may have used any of our builds. Put on one zero, their energies agreed within 0.13 meV per atom in nine of ten, but about one magnetic run in fifty ended in another state."}, "notes": ["A learned potential took the relaxation's first steps, and DFT finished it. No distortion of lower symmetry was looked for, except any that an order of spins or orbitals brings, so the crystal may be unstable against one.", "The values with spin–orbit coupling rest on a further run, with no atom moved. All the others leave it out.", "The hull is built from a list of measured and predicted phases of these elements, in the same method. Most of those were relaxed by a learned potential and then loosely by DFT, which in a few left the potential's cell as it was.", "In our tests the cohesive energies of 22 transition metals missed by 0.4 eV per atom on average, and a compound carries its elements' errors in proportion.", "The states at the Fermi level are averaged over about 0.1 eV.", "A label such as Pd1 counts that element's sites, in the structure's order.", "The formation energy is relative to fcc Pd (ferromagnetic in r²SCAN, unlike the real metal; the moments lower that metal by about 10 meV per Pd atom), fcc Cu and rhombohedral Sb.", "Our list of phases has no other structure of this formula, so none was compared."], "structure": {"cell": {"a": 8.554, "b": 4.172, "c": 8.244, "beta": 103.92}, "sites": [["Pd", "4i", -0.0007, 0, 0.682], ["Pd", "4i", 0.3358, 0, 0.4362], ["Pd", "4i", 0.3489, 0, 0.087], ["Cu", "2a", 0, 0, 0], ["Sb", "4i", 0.3212, 0, 0.7577]], "relaxed_in": "r²SCAN", "before_relaxation": {"source": "a calculated one from the Alexandria database", "space_group": "C2/m", "cell": {"a": 8.641, "b": 4.265, "c": 8.28, "beta": 105.03}, "sites": [["Pd", "4i", 0.0035, 0, 0.6815], ["Pd", "4i", 0.334, 0, 0.4338], ["Pd", "4i", 0.3484, 0, 0.0852], ["Cu", "2a", 0, 0, 0], ["Sb", "4i", 0.3254, 0, 0.7556]]}}, "values": {"formation_energy_eV_per_atom": -0.353, "energy_above_hull_meV_per_atom": 37, "cohesive_energy_eV_per_atom": 4.08, "band_gap_eV": 0.0, "states_at_fermi_level_per_eV_per_atom": 0.38, "unenhanced_sommerfeld_coefficient_mJ_per_K2_per_mol_of_atoms": 0.9, "density_g_per_cm3": 11.0, "volume_Å3_per_atom": 15.87, "magnetic_order": "none", "formation_energy_with_spin_orbit_eV_per_atom": -0.345, "band_gap_with_spin_orbit_eV": 0.0, "states_at_fermi_level_with_spin_orbit_per_eV_per_atom": 0.38, "dimensions_of_bonding": 3, "is_polar": false, "nearest_neighbours_Å": {"Pd–Cu": 2.62, "Pd–Sb": 2.67}, "neighbours": {"Pd1": "1 Cu at 2.62 Å, 3 Sb (1 at 2.67 and 2 at 2.74 Å) and 8 Pd at 2.80 to 3.01 Å [cuboctahedron]", "Pd2": "3 Sb (1 at 2.68 and 2 at 2.77 Å) and 9 Pd at 2.75 to 3.01 Å [cuboctahedron]", "Pd3": "3 Cu (2 at 2.64 and 1 at 2.90 Å), 4 Sb (1 at 2.67, 1 at 2.80 and 2 at 3.00 Å) and 5 Pd (2 at 2.85 and 3 at 2.91 Å)", "Cu": "8 Pd (2 at 2.62, 4 at 2.64 and 2 at 2.90 Å) and 4 Sb at 3.04 Å [distorted cuboctahedron]", "Sb": "10 Pd at 2.67 to 3.00 Å and 2 Cu at 3.04 Å [cuboctahedron]"}, "lowest_mixture_of_other_formulas": [{"formula": "Pd8Sb3", "space_group": "R-3c", "share_of_atoms": 0.733, "formation_energy_eV_per_atom": -0.45, "structure_is_from": "the Materials Project"}, {"formula": "Pd6Cu5Sb", "space_group": "Cmmm", "share_of_atoms": 0.267, "formation_energy_eV_per_atom": -0.225, "structure_is_from": "OQMD"}], "energy_above_that_mixture_meV_per_atom": 37}, "notes_on_the_results": {"notes": ["No lower state came from starting with parallel spins."]}, "run_times": {"relaxation_and_ground_state": ["The learned potential PET-MAD, first guess at the structure, which DFT may not use (9 atoms): 12 s on 4 vCPUs (AMD EPYC).", "r²SCAN single point, 2 runs (9 atoms): 12 s (72 k-points, spin-polarised) and 19 s (240 k-points, light settings) on 4 vCPUs (AMD EPYC).", "r²SCAN single point, 3 runs (9 atoms): from 7 s (240 k-points, spin-polarised, light settings) to 12 s (576 k-points) on 16 vCPUs (AMD EPYC), summing to 30 s.", "r²SCAN relaxation, 2 runs (9 atoms, 6 steps): 14 s (288 k-points) and 19 s (576 k-points) on 16 vCPUs (AMD EPYC).", "r²SCAN single point with band energies (9 atoms, 300 k-points, bands at 414 k-points): 19 s on 16 vCPUs (AMD EPYC).", "r²SCAN single point with density of states (9 atoms, 144 k-points, 1,152-point k-mesh for the density of states): 12 s on 16 vCPUs (AMD EPYC).", "r²SCAN+SOC single point with density of states (9 atoms, 144 k-points, 1,152-point k-mesh for the density of states): 42 s on 16 vCPUs (AMD EPYC).", "Together these used 39 vCPU-minutes."]}}